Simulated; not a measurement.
{"formula": "Pt14AgSb", "space_group": "Cmmm", "property": "orbital make-up of the electronic states", "method": {"name": "r²SCAN, with Löwdin's projections of the states", "program": "our DFT code", "known_error": "In our tests on 61 crystals, our DFT code and VASP agreed within 0.05 eV on a centre and 1 point on a share nine times in ten, but another choice of orbitals often changes a share by 10 to 60% of itself, and typically moves a centre by 0.1 eV, or by 0.3 for an early metal's d and 0.7 for a metal's p."}, "notes": ["Our DFT code projects the states on free atoms' orbitals, made orthogonal by Löwdin's method, and our own script averages over energy, so counts and shares are approximate.", "A shell's centre is the mean energy of the middle 80% of its filled states, over all its element's atoms, and its marks are the means around their 10% and 90% points. Its count includes its share of the bonds, so a formally empty shell has one too.", "Energies are from the Fermi level, and states are counted down to −12 eV, or −17 for Sb 5s and Sb 5p. A shell may have gaps between its marks, so its centre is a mean and needn't be a level. Weight in a distant band can pull a mark far out, and the centre too.", "Densities of states are of both spins, and are converged to about 5%, except beside narrow peaks and in dips. Those at the Fermi level are averaged over about 0.1 eV, so beside a steep edge they take in its tail.", "The rest of the states lies in shells that aren't named, such as most elements' outer s, or in no orbital, as between the atoms. Most metals' empty p shells aren't projected on, so their neighbours' counts and shares take in part of that weight.", "These states are calculated without spin–orbit coupling, which would split Pt 5d and Sb 5p."], "structure": {"cell": {"a": 5.504, "b": 9.589, "c": 9.612}, "sites": [["Pt", "2a", 0, 0, 0], ["Pt", "2b", 0.5, 0, 0], ["Pt", "4e", 0.25, 0.25, 0], ["Pt", "4f", 0.25, 0.25, 0.5], ["Pt", "8n", 0, 0.2533, 0.2486], ["Pt", "8o", 0.2468, 0, 0.2491], ["Ag", "2c", 0.5, 0, 0.5], ["Sb", "2d", 0, 0, 0.5]], "relaxed_in": "r²SCAN", "starting_structure": "a calculated one from the Alexandria database"}, "values": {"filled_shells": {"Pt 5d": {"electrons_per_atom": 9.0, "centre_eV": -3.24, "lower_mark_eV": -5.9, "upper_mark_eV": -0.8}, "Ag 4d": {"electrons_per_atom": 9.8, "centre_eV": -4.9, "lower_mark_eV": -6.5, "upper_mark_eV": -2.4}, "Sb 5s": {"electrons_per_atom": 1.6, "centre_eV": -10.47, "lower_mark_eV": -12.1, "upper_mark_eV": -2.3}, "Sb 5p": {"electrons_per_atom": 3.1, "centre_eV": -5.5, "lower_mark_eV": -7.8, "upper_mark_eV": -1.5}}, "states_at_the_fermi_level_per_eV_per_atom": 0.91, "mean_states_per_eV_per_atom_in_ranges_from_the_fermi_level": {"−1.5 to 0 eV": 1.28, "−0.3 to 0 eV": 0.97, "0 to 0.3 eV": 0.85, "0 to 1.5 eV": 0.49}, "shares_at_the_fermi_level_percent": {"Pt 5d": 90, "Sb 5p": 1, "Ag 4d": 1, "Sb 5s": 1, "the rest": 8}, "states_at_the_fermi_level_per_eV_per_atom_of_its_element": {"Pt 5d": 0.94, "Ag 4d": 0.11, "Sb 5s": 0.087, "Sb 5p": 0.18}}, "ground_state": {"method": "r²SCAN", "program": "our DFT code", "energy_above_hull_meV_per_atom": 43, "magnetic_order": "none"}, "notes_on_the_results": {"notes": ["Within 1.5 eV of the Fermi level the density of states, per eV and atom and averaged over about 0.1 eV, is highest (2.38) at −1.45 eV. It stays above half of that from −2.33 to −0.98 eV, which reaches beyond those 1.5 eV. Within 1.5 eV of the Fermi level it is lowest (0.27) at +1.35 eV."]}, "run_times": {"this_property": ["Our DFT code, r²SCAN single point with density of states (16 atoms, 256 k-points, 1,372-point k-mesh for the density of states): 65 s on 16 vCPUs (Intel Xeon)."]}}